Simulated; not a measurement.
{"formula": "CaSc2O4", "space_group": "Cmcm", "property": "point defect", "of": {"defect": "Zr on Sc's site"}, "method": {"name": "r²SCAN supercell at one k-point, searched from several starting structures in PBEsol, corrected for its size, and set against HSE06's band edges", "program": "VASP 6.6.1, with our DFT code for the band edges and the permittivity, and pydefect 0.10.1 for the correction"}, "notes": ["Charges from +1 to −1 were calculated, in a supercell of 98 atoms whose images lie 10.3 Å apart. There, at one mean-value k-point, away from Γ, VASP relaxed ten defect structures with PBEsol, and then, with r²SCAN, the best at each charge that the defect held. A relaxation stops, often at its first step in the second functional, once it is predicted to gain under 4 meV more in the first or 8 meV in the second, and that gain is counted. One that runs out of steps may have up to 50 meV left. The size correction (after Kumagai and Oba) uses a static permittivity of 18 to 23 by axis.", "The remaining notes are on the crystal's structure and ground state.", "The gap in r²SCAN is typically 20 to 30% too narrow, by our tests."], "caution": "Some of these results are doubtful; see the notes after them.", "values": {"host_band_gap_eV": 4.49, "stable_charges": [1, 0], "further_charges_may_be_stable": true, "transition_levels": [{"charges": "+1/0", "above_valence_band_eV": null, "below_conduction_band_eV": null}], "formation_energy_with_fermi_level_at_valence_band_top_eV": {"+1": -3.84, "0": null}, "formation_energy_with_fermi_level_in_mid_gap_eV": -1.6, "growth_for_these_energies": {"favours_the_defect": "most", "chemical_potentials_from_elements_at_0_K_eV": {"Zr": -0.12, "Sc": -1.05}, "in_equilibrium_with": ["solid Sc₂O₃ from the Materials Project", "solid Zr₃O from the Materials Project", "solid Ca₂ZrO₄ (structure by analogy)"]}, "unpaired_electrons": {"+1": 0, "0": 1}}, "structure": {"cell": {"a": 3.111, "b": 10.277, "c": 10.363}, "sites": [["Ca", "4c", 0, 0.1121, 0.25], ["Sc", "8f", 0, 0.3663, 0.0724], ["O", "4a", 0, 0, 0], ["O", "4c", 0, 0.4505, 0.25], ["O", "8f", 0, 0.2657, 0.61]], "relaxed_in": "r²SCAN", "starting_structure": "a calculated one from the Alexandria database"}, "ground_state": {"method": "r²SCAN", "program": "our DFT code", "energy_above_hull_meV_per_atom": 16, "magnetic_order": "none"}, "notes_on_the_results": {"notes": ["Aligned by the mean electrostatic potential, HSE06's valence-band top lies 0.70 eV below r²SCAN's, and its conduction-band bottom 0.46 eV above r²SCAN's, whose gap is 3.32 eV with the supercell's settings. Unless it is said below, a deep level stays put while those edges move, so its depth changes by that edge's shift.", "It isn't known whether the defect can turn negative.", "At a charge of +1, it has 6 O at 2.03 to 2.17 Å, where Sc had 6 O at 2.03 to 2.21 Å. At a charge of 0 the defect has the localised electron. 31% of its orbital is on one Zr, with 30% in all on three Sc nearby. The Zr's 6 bonds to O, of 2.03 to 2.17 Å, change by between −0.01 and +0.06 Å.", "The following capture's numbers are only for information, and aren't settled, since the energy of one of its two charges isn't. At a charge of 0 the defect can capture a hole from the valence-band top, which frees 4.09 eV. The atoms then move, by 1.0 amu^½ Å in mass-weighted distance, and give 0.63 eV to phonons, so the emission peaks at 3.46 eV. Of that relaxation, 0.32 eV is the correction for the cell's size, mostly for the ions' polarisation beyond it. The motion and its forces are only those within the cell. By the forces that set off that motion, the phonons' mean energy is 69 meV, and so the Huang–Rhys factor is 9.1. That makes the band 0.49 eV wide at half its height in the cold, and 0.53 eV at 300 K. The two states' parabolas cross 4.7 eV up, which is the classical barrier to capture without light. Any error in HSE06's gap passes into these energies.", "Where Zr has a partly filled d or f shell, its levels are less sure, since r²SCAN misplaces such a shell. At a charge of −1 the extra electrons spread widely from each of the search's usual starting structures that settled in PBEsol, whose conduction band lies too low. So four distorted starting structures were relaxed again at a k-point where that band lies 0.37 eV higher. None gave a settled structure with those electrons localised in the gap. A DX centre isn't ruled out.", "At a charge of 0 the electron is loosely trapped. In our tests such ones came out up to 1.1 eV deeper than in HSE06, so that charge's energy and levels aren't settled.", "These numbers aren't settled, and are only for information. With the Fermi level at the valence-band top, the formation energy came out at 0.25 eV at a charge of 0. A localised carrier's energy is from an orbital of the distorted cell without it, and moves with its band edge from r²SCAN to HSE06. Counted from the valence-band top, the runs put the level (+1/0) at 4.09 eV.", "O₂ is taken as no richer than at 1000 K and 1 bar, and all else is at 0 K. With the Fermi level less than 3.84 eV above the valence-band top its energy is below zero, so it would form until it had pushed the Fermi level back.", "Only the nearest neighbours are listed, so longer bonds may be left out. HSE06 often makes so wide a gap too narrow, by a few tenths of an eV or, in the widest, by over 2 eV, so levels may lie further from one edge or both than is given, and one just inside the true gap may be missed. The edges' error also passes into the formation energies of charged states, and of those with a shallow or localised carrier.", "The remaining notes are on the crystal's structure and ground state.", "The crystal lies 16 meV per atom above another structure of this formula, a measured one (COD 1528585) in space group Pnma."], "on_the_method": {"known_error": "Twenty donors' levels were 0.15 eV from measured ones on average, but the seven deeper than 0.1 eV were 0.4 off and the worst 1.4; formation energies were 0.5 eV off for Schottky and Frenkel pairs, nearly all in halides, and a like calculation of neutral oxygen vacancies was 0.8 eV off."}}, "run_times": {"this_property": ["Our DFT code, r²SCAN single point (14 atoms, 80 k-points): 13 s on 4 vCPUs (AMD EPYC).", "Our DFT code, HSE06 single point (14 atoms, 48 k-points): 42 s on 16 vCPUs (AMD EPYC).", "Our DFT code, r²SCAN single point with band energies (14 atoms, 108 k-points, bands at 4 k-points): 12 s on 4 vCPUs (AMD EPYC).", "Our DFT code, r²SCAN DFPT Γ-point phonons, permittivity and Born charges with their ground state (14 atoms, 80 k-points, further k-points of its own for the field's response): 26 s on 16 vCPUs (AMD EPYC).", "pydefect, finite-size charge corrections, 15 runs: 2 to 5 s each on 4 vCPUs (AMD EPYC), summing to 45 s.", "Its runs, timed or not, include those on the perfect crystal, and any on an element, but not those behind its hull of competing phases."]}}